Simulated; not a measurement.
{"formula": "Ag5Au2Sn", "space_group": "Pbam", "property": "plasma frequency and Fermi velocity", "method": {"name": "r²SCAN", "program": "The DFT code and BoltzTraP2 26.3.1", "known_error": "In our tests on 28 metals, its plasma frequencies missed the measured ones by 13% in the median and were mostly too high, most of all in the magnets Fe and FeSn, at 1.7 and 2.6 times the measured."}, "notes": ["BoltzTraP2 interpolated the bands from 6128 irreducible k-points. The sums over the Fermi surface are at 300 K, without spin–orbit coupling. The plasma frequency is Drude's, unscreened. All electrons are taken to have one mean free path λ, which isn't calculated. Correlations that make electrons heavier are left out."], "structure": {"cell": {"a": 5.873, "b": 11.807, "c": 4.162}, "sites": [["Ag", "2a", 0, 0, 0], ["Ag", "4g", 0.0207, 0.2491, 0], ["Ag", "4h", 0.2299, 0.8702, 0.5], ["Au", "4h", 0.2397, 0.6249, 0.5], ["Sn", "2c", 0, 0.5, 0]], "relaxed_in": "r²SCAN", "starting_structure": "a calculated one from the Alexandria database"}, "values": {"plasma_frequency_eV": 6.33, "rms_fermi_velocity_1e5_m_per_s": 10.1, "resistivity_times_mean_free_path_1e-16_ohm_m2": 13.1, "lowest_plasma_frequency_eV": 6.08, "highest_plasma_frequency_eV": 6.79, "resistivity_times_mean_free_path_along_best_axis_1e-16_ohm_m2": 11.7, "resistivity_times_mean_free_path_along_worst_axis_1e-16_ohm_m2": 14.3}, "ground_state": {"method": "r²SCAN", "program": "dft", "energy_above_hull_meV_per_atom": 26, "magnetic_order": "none"}, "notes_on_the_results": {"notes": ["The plasma frequency is 6.79 eV along c, 6.09 along a and 6.08 along b, with a root mean square of 6.33. On their own k-mesh, these sums have 0.27 states per eV and atom at the Fermi level.", "The resistivity times λ is 11.7 × 10⁻¹⁶ Ω m² along c, 13.7 along a and 14.3 along b, with a harmonic mean of 13.1."]}, "run_times": {"this_property": ["r²SCAN single point with band energies, 24 runs (16 atoms, 180 k-points): from 11 s (bands at 56 k-points) to 97 s (bands at 320 k-points) on 16 vCPUs (Intel Xeon), summing to 26 min.", "BoltzTraP2, band interpolation and Boltzmann transport, 5 runs (16 atoms, 8 bands): from 9 s (138 irreducible k-points) to 33 s (2,208 irreducible k-points) on 4 vCPUs (AMD EPYC), summing to 79 s.", "BoltzTraP2, band interpolation and Boltzmann transport (16 atoms, 8 bands, 6,128 irreducible k-points): 2.1 min on 32 vCPUs (Intel Xeon).", "Together these used 8.1 vCPU-hours."]}}